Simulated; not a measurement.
{"formula": "Sr3O(CO4)", "space_group": "I4/mcm", "property": "point defect", "of": {"defect": "interstitial Li"}, "method": {"name": "r²SCAN supercell at one k-point, searched from several starting structures in PBEsol, corrected for its size, and set against HSE06's band edges", "program": "VASP 6.6.1, with our DFT code for the band edges and the permittivity, and pydefect 0.10.1 for the correction"}, "notes": ["Charges from +1 to −1 were calculated, in a supercell of 72 atoms whose images lie 9.6 Å apart. There, at one mean-value k-point, away from Γ, VASP relaxed seven defect structures with PBEsol, and then, with r²SCAN, the best at each charge that the defect held. A relaxation stops, often at its first step in the second functional, once it is predicted to gain under 4 meV more in the first or 8 meV in the second, and that gain is counted. One that runs out of steps may have up to 50 meV left. The size correction (after Kumagai and Oba) uses a static permittivity of 13.6 to 17.1 by axis.", "Only its likeliest places were calculated, so a lower one may have been missed. Only the nearest neighbours are listed, so longer bonds may be left out. HSE06 often makes so wide a gap too narrow, by a few tenths of an eV or, in the widest, by over 2 eV, so levels may lie further from one edge or both than is given, and one just inside the true gap may be missed. The edges' error also passes into the formation energies of charged states, and of those with a shallow or localised carrier.", "The remaining notes are on the crystal's structure and ground state.", "The gap in r²SCAN is typically 20 to 30% too narrow, by our tests."], "caution": "Some of these results are doubtful; see the notes after them.", "structure": {"cell": {"a": 6.816, "c": 10.023}, "sites": [["Sr", "4a", 0, 0, 0.25], ["Sr", "8h", 0.1814, 0.6814, 0], ["C", "4b", 0, 0.5, 0.25], ["O", "4c", 0, 0, 0], ["O", "16l", 0.1182, 0.6182, 0.3328]], "relaxed_in": "r²SCAN", "starting_structure": "a guess, made by putting other elements into a known structure and scaling its cell"}, "values": {"host_band_gap_eV": 6.58, "stable_charges": [1, 0], "further_charges_may_be_stable": true, "transition_levels": [{"charges": "+1/0", "above_valence_band_eV": 5.53, "below_conduction_band_eV": 1.05}], "formation_energy_with_fermi_level_at_valence_band_top_eV": {"+1": -0.93, "0": 4.6}, "formation_energy_with_fermi_level_in_mid_gap_eV": 2.37, "growth_for_these_energies": {"favours_the_defect": "most", "chemical_potentials_from_elements_at_0_K_eV": {"Li": -1.38}, "in_equilibrium_with": ["the phases into which the crystal would decompose, in its place", "elemental C", "solid SrO from the Materials Project", "solid SrCO₃ from the Materials Project", "solid Li₂O from the Materials Project"]}, "unpaired_electrons": {"+1": 0, "0": 1}, "capture_of_a_carrier": {"charge_before": 0, "captures": "hole", "zero_phonon_line_eV": 5.53, "relaxation_energy_eV": 1.37, "mean_phonon_energy_meV": 50, "huang_rhys_factor": null, "classical_barrier_to_nonradiative_capture_eV": 3.15, "emission_peak_if_radiative_eV": 4.16, "emission_width_at_300_K_eV": 0.71}}, "ground_state": {"method": "r²SCAN", "program": "our DFT code", "energy_above_hull_meV_per_atom": 71, "magnetic_order": "none"}, "notes_on_the_results": {"notes": ["Aligned by the mean electrostatic potential, HSE06's valence-band top lies 0.80 eV below r²SCAN's, and its conduction-band bottom 0.37 eV above r²SCAN's, whose gap is 5.41 eV with the supercell's settings. Unless it is said below, a deep level stays put while those edges move, so its depth changes by that edge's shift.", "At a charge of +1, it has 4 O at 1.81 to 2.02 Å. At a charge of 0, with one unpaired electron and 67% of the atoms' spin on two Sr and one Li, it has 3 O at 1.77 to 1.87 Å. At a charge of −1, it has 3 O at 1.78 to 1.90 Å.", "These energies put the crystal 71 meV per atom above its competing phases of other formulas, so it is taken as level with them, which narrows the chemical potentials' range or fixes them. From its element at 0 K, whatever else that would form, it costs 1.38 eV less.", "At a charge of 0 the defect can capture a hole from the valence-band top, which frees 5.53 eV. The atoms then move, by 10.7 amu^½ Å in mass-weighted distance, and give 1.37 eV to phonons, so the emission peaks at 4.16 eV. Of that relaxation, 0.48 eV is the correction for the cell's size, mostly for the ions' polarisation beyond it. The motion and its forces are only those within the cell. By the forces that set off that motion, the phonons' mean energy is 50 meV, and so the Huang–Rhys factor is 28. That makes the band 0.61 eV wide at half its height in the cold, and 0.71 eV at 300 K. The two states' parabolas cross 3.1 eV up, which is the classical barrier to capture without light. Any error in HSE06's gap passes into these energies. Stiff modes rule the phonons' mean energy, and far softer ones the atoms' motion, so that Huang–Rhys factor can't be trusted. The hole is taken from its band's edge, though by this method it first traps itself in this crystal, by 0.57 eV, which would lower the zero-phonon line by as much. In our tests in GaN, this method's emission peaks were 0.15 to 0.9 eV too low.", "At a charge of −1 at least one starting structure didn't settle, or rearranged the whole cell, and is left out. At a charge of −1 the defect has more electrons than its kind usually holds. The extra electrons may be trapped on the host's atoms beside it, and no run shows whether they would be lower if trapped far away.", "At a charge of −1, but for the move of the conduction-band bottom to HSE06's, electrons are bound hardly more deeply than in the perfect crystal, if at all, and may lie on the host. So that charge isn't counted. Whether a charge more negative than 0 is stable isn't known, since that turns on an energy that this method can't give.", "These numbers aren't settled, and are only for information. With the Fermi level at the valence-band top, the formation energy came out at 10.87 eV at a charge of −1. Counted from the valence-band top, the runs put the level (0/−1) at 6.26 eV.", "O₂ is taken as no richer than at 1000 K and 1 bar, and all else is at 0 K. With the Fermi level less than 0.93 eV above the valence-band top its energy is below zero, so it would form until it had pushed the Fermi level back. No growth is in equilibrium with so unstable a crystal. Its own atoms' chemical potentials are on average 0.07 eV higher than those that are used, and one element's may be many times that, which would shift the formation energies, but not the levels."], "on_the_method": {"known_error": "This sort of defect wasn't checked systematically, but donors' levels deeper than 0.1 eV were 0.4 eV from measured ones on average, and anion vacancies' 0.6 eV; formation energies were 0.5 eV off for Schottky and Frenkel pairs, nearly all in halides, and a like calculation of neutral oxygen vacancies was 0.8 eV off."}}, "run_times": {"this_property": ["Our DFT code, r²SCAN single point (18 atoms, 75 k-points): 6 s on 4 vCPUs (Intel Xeon).", "Our DFT code, HSE06 single point with band energies (18 atoms, 3×3×3 k-mesh, bands at 2 k-points): 27 s on 16 vCPUs (AMD EPYC).", "Our DFT code, r²SCAN single point with band energies (18 atoms, 75 k-points, bands at 4 k-points): 13 s on 4 vCPUs (Intel Xeon).", "Our DFT code, r²SCAN DFPT Γ-point phonons, permittivity and Born charges with their ground state (18 atoms, 75 k-points, further k-points of its own for the field's response): 41 s on 16 vCPUs (Intel Xeon).", "pydefect, finite-size charge corrections, 11 runs: 2 to 3 s each on 4 vCPUs (AMD EPYC), summing to 30 s.", "Its runs, timed or not, include those on the perfect crystal, and any on an element, but not those behind its hull of competing phases."]}}